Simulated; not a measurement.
{"formula": "LiBaH3", "space_group": "Pm-3m", "property": "lattice thermal conductivity", "of": {"temperature_K": 300}, "method": {"name": "the phonons' Boltzmann equation with three-phonon, four-phonon and isotope scattering, and wave-like tunnelling between branches, on forces from r²SCAN", "program": "The DFT code, phono3py 4.13 and FourPhonon 1.3, with our own scripts for the force constants", "known_error": "In our test of r²SCAN near 300 K on 44 crystals that are bonded in three dimensions, it lay typically 13% above single crystals' measured values and 50% above polycrystals', and one in ten was off by a factor of 2. None of those was a metal or a magnet, or held hydrogen."}, "notes": ["The crystal is taken as perfectly ordered, and any mixing of its elements on one kind of site, as in a solid solution, would usually lower the conductivity, and greatly if their masses differ widely.", "The conductivity is a mean over directions, for the perfect lattice as it is at 0 K, whether or not that survives to this temperature.", "The force constants were fitted to the forces in 74 randomly displaced supercells, with Born charges found by perturbation theory with r²SCAN.", "The strongest bonds set the cubic forces' share, which says little of a loosely held atom.", "The carriers' medians are weighted by the heat that each mode carries, and that of the free path needn't be the product of the other two. These medians follow whichever modes still carry the heat, so more scattering can raise them.", "Branches are counted from the lowest at each wavevector.", "The phonons' mesh has 2,197 wavevectors, and a listed mode's share of the heat is that of all its equivalent wavevectors together. The modes nearest Γ also stand for the longer waves that the mesh misses, so their shares, and those of the lowest frequencies, depend on the mesh.", "Tunnelling between branches is in the conductivity, and is left out of the shares of the heat and of the medians.", "The grains' walls are taken to scatter every phonon.", "Hydrogen's zero-point motion is large, and its effect on the force constants is left out. In our test, r²SCAN gave LiH 1.5 times its measured conductivity, and NaH 3 times a pressed pellet's.", "Wavevectors q are in the reciprocal axes of the conventional cell.", "The remaining notes are on the crystal's structure and ground state.", "The gap in r²SCAN is typically 20 to 30% too narrow, by our tests."], "caution": "The crystal's structure or ground state is in some doubt; see the notes after the results.", "values": {"conductivity_W_per_m_K": 8.4, "isotopically_pure_conductivity_W_per_m_K": 8.9, "conductivity_in_100_nm_grains_W_per_m_K": 5.1, "frequency_below_which_heat_is_carried_in_100_nm_grains_cm-1": {"50%": 74, "90%": 305}, "percent_of_heat_by_the_lowest_three_branches_in_100_nm_grains": 89, "lattice_thermal_diffusivity_mm2_per_s": 4.5, "isochoric_heat_capacity_MJ_per_m3_K": 1.85, "heat_carriers": {"median_free_path_nm": 59, "median_speed_km_per_s": 2.5, "median_lifetime_ps": 25, "percent_of_heat_capacity_that_carries_half_the_heat": 1.6}, "frequency_below_which_heat_is_carried_cm-1": {"50%": 64, "90%": 105}, "percent_of_heat_by_frequency_cm-1": {"0 to 50": 33, "50 to 100": 53, "100 to 150": 7, "150 to 200": 0, "200 to 250": 0, "250 to 300": 1, "300 to 350": 3, "over 350": 4}, "percent_of_heat_by_branch": {"1": 25, "2": 30, "3": 38, "4": 1, "5": 2, "6": 1, "7 to 15": 3}, "modes_that_carry_the_most_heat": [{"branch": 3, "at": "q = (1/13, 0, 0)", "equivalent_wavevectors": 6, "frequency_cm-1": 30, "speed_km_per_s": 4.7, "lifetime_ps": 76, "percent_of_heat": 6.5}, {"branch": 3, "at": "q = (1/13, 1/13, 0)", "equivalent_wavevectors": 12, "frequency_cm-1": 43, "speed_km_per_s": 4.5, "lifetime_ps": 32, "percent_of_heat": 4.5}, {"branch": 3, "at": "q = (2/13, 1/13, 0)", "equivalent_wavevectors": 24, "frequency_cm-1": 65, "speed_km_per_s": 3.9, "lifetime_ps": 26, "percent_of_heat": 4.4}, {"branch": 1, "at": "q = (1/13, 1/13, 0)", "equivalent_wavevectors": 12, "frequency_cm-1": 28, "speed_km_per_s": 3.0, "lifetime_ps": 68, "percent_of_heat": 4.1}, {"branch": 3, "at": "q = (2/13, 1/13, 1/13)", "equivalent_wavevectors": 24, "frequency_cm-1": 70, "speed_km_per_s": 3.5, "lifetime_ps": 22, "percent_of_heat": 3.0}, {"branch": 1, "at": "q = (2/13, 1/13, 0)", "equivalent_wavevectors": 24, "frequency_cm-1": 43, "speed_km_per_s": 2.6, "lifetime_ps": 36, "percent_of_heat": 2.7}, {"branch": 3, "at": "q = (1/13, 1/13, 1/13)", "equivalent_wavevectors": 8, "frequency_cm-1": 52, "speed_km_per_s": 4.2, "lifetime_ps": 38, "percent_of_heat": 2.6}, {"branch": 2, "at": "q = (2/13, 1/13, 1/13)", "equivalent_wavevectors": 24, "frequency_cm-1": 48, "speed_km_per_s": 2.5, "lifetime_ps": 31, "percent_of_heat": 2.0}], "heat_capacity_weighted_anharmonic_linewidth_percent_of_frequency": 3.4, "cubic_forces_at_classical_thermal_displacements_percent_of_harmonic": 16, "four_phonon_percent_of_heat_carrying_phonons_scattering": 6, "tunnelling_percent_of_conductivity": 2}, "structure": {"cell": {"a": 3.999}, "sites": [["Li", "1a", 0, 0, 0], ["Ba", "1b", 0.5, 0.5, 0.5], ["H", "3d", 0.5, 0, 0]], "relaxed_in": "r²SCAN", "starting_structure": "a calculated one from the Materials Project"}, "ground_state": {"method": "r²SCAN", "program": "dft", "energy_above_hull_meV_per_atom": 0, "magnetic_order": "none"}, "notes_on_the_results": {"notes": ["The conductivity would be 7% higher without four-phonon scattering, and 3% lower in the relaxation-time approximation.", "Our own correction for the longest sound waves, which phono3py's mesh samples poorly, gives 10% of the conductivity.", "Tunnelling isn't calculated again for the mean values without four-phonon scattering, with one isotope of each element and in grains, but is held at 0.16 W/(m K).", "By the fitted force constants, the lowest optical mode at Γ is 281 cm⁻¹, with 83% of its kinetic energy on Li and 11% on H; and the lowest mode of the waves that double the cell, at M, is 71 cm⁻¹, with 100% of its kinetic energy on Ba.", "A separate calculation of its harmonic spectrum, by frozen waves, found no imaginary mode at its own wavevectors.", "The remaining notes are on the crystal's structure and ground state.", "Learned potentials relaxed some other structures of this formula and put them higher, and DFT didn't calculate them, so one may still be lower."]}, "run_times": {"this_property": ["Drawing of randomly displaced supercells: 1 s on 4 vCPUs (AMD EPYC).", "r²SCAN single point, 74 runs: from 7 s (20 atoms, 16 k-points) to 16 s (30 atoms, 18 k-points) on 4 vCPUs (AMD EPYC), summing to 13 min.", "r²SCAN single point, 4 runs (30 atoms): from 8 s (36 k-points) to 8 s (48 k-points) on 16 vCPUs (AMD EPYC), summing to 32 s.", "r²SCAN DFPT permittivity and Born charges with their ground state (5 atoms, 128 k-points, further k-points of its own for the field's response): 8 s on 4 vCPUs (AMD EPYC).", "phono3py and FourPhonon, phonon Boltzmann transport with three-phonon scattering and randomly sampled four-phonon processes, after a fit of force constants to given forces (5 atoms, 2,197 three-phonon q-points): 57 s on 16 vCPUs (AMD EPYC).", "Together these used 78 vCPU-minutes."]}}